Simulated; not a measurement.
{"formula": "CsInP", "space_group": "C2/m", "property": "relaxed structure and formation energy", "method": {"name": "r²SCAN+rVV10", "program": "dft"}, "notes": ["A learned potential took the relaxation's first steps, and DFT finished it. No distortion of lower symmetry was looked for, except any that an order of spins or orbitals brings, so the crystal may be unstable against one.", "The hull is built from a list of measured and predicted phases of these elements, in the same method. Most of those were relaxed by a learned potential and then loosely by DFT, which in a few left the potential's cell as it was.", "The formation energy is relative to bcc Cs, fcc In and black P (measured enthalpies usually start from red P or else from white P, which lies higher).", "Our list of phases has no other structure of this formula, so none was compared."], "caution": "Some of these results are doubtful; see the notes after them.", "structure": {"cell": {"a": 11.31, "b": 4.27, "c": 8.246, "beta": 99.77}, "sites": [["Cs", "4i", 0.1177, 0, 0.3424], ["In", "4i", 0.377, 0, 0.0427], ["P", "4i", 0.1857, 0, 0.8029]], "relaxed_in": "r²SCAN+rVV10", "before_relaxation": {"source": "a guess, made by putting other elements into another crystal's structure, and relaxing or resizing it with learned potentials", "space_group": "C2/m", "cell": {"a": 11.227, "b": 4.328, "c": 8.377, "beta": 99.05}, "sites": [["Cs", "4i", 0.118, 0, 0.3419], ["In", "4i", 0.3767, 0, 0.0414], ["P", "4i", 0.1857, 0, 0.8076]]}}, "values": {"formation_energy_eV_per_atom": -0.536, "energy_above_hull_meV_per_atom": 0, "cohesive_energy_eV_per_atom": 2.86, "band_gap_eV": 0.87, "gap_is_direct": false, "least_direct_gap_eV": 1.41, "density_g_per_cm3": 4.72, "volume_Å3_per_atom": 32.7, "magnetic_order": "none", "dimensions_of_bonding": 3, "is_polar": false, "nearest_neighbours_Å": {"In–P": 2.64, "Cs–P": 3.44}, "neighbours": {"Cs": "4 P (3 at 3.44 and 1 at 3.74 Å) [CsP₄, with angles of 77, 109, 112 and 123°]", "In": "3 P (2 at 2.64 and 1 at 2.67 Å) and 1 In at 2.98 Å [InP₃, with angles of 96 and 108°]", "P": "3 In (2 at 2.64 and 1 at 2.67 Å) and 4 Cs (3 at 3.44 and 1 at 3.74 Å)"}, "shortest_distances_of_other_pairs_Å": {"Cs–In": 3.84}, "lowest_mixture_of_other_formulas": [{"formula": "Cs3In2P3", "space_group": "P2_1/m", "share_of_atoms": 0.8, "formation_energy_eV_per_atom": -0.556, "structure_is_by_analogy": true}, {"formula": "CsIn3", "space_group": "I-4m2", "share_of_atoms": 0.133, "formation_energy_eV_per_atom": -0.278, "structure_is_from": "the Materials Project"}, {"formula": "InP", "space_group": "F-43m", "share_of_atoms": 0.067, "formation_energy_eV_per_atom": -0.353, "structure_is_from": "the Materials Project"}], "energy_above_that_mixture_meV_per_atom": -31}, "notes_on_the_results": {"notes": ["Through its 3 P, In shares edges with 2 In, and corners with 2 In (In–P–In 108°). That count leaves out Cs.", "The relaxed crystal is itself among the listed phases, one built by analogy with a form of KInP.", "No moments survive from a start with parallel spins.", "The band gap is indirect, from the zone-boundary point k = (1, 0, −0.5) to a point near k = (0.16, 0, −0.29). The least direct gap lies at a point near k = (0.7, 0, −0.14). Here k is in the reciprocal axes of the conventional cell.", "At its size, the gap in r²SCAN+rVV10 is typically 20 to 40% too narrow, by our tests, and can be under half the real one."], "on_the_method": {"known_error": "On compounds with a large volume per atom in our tests, it missed measured formation enthalpies by 0.06 eV per atom and volumes by 1.7% on average. Its competing phases and elements may have used any of our builds. Put on one zero, their energies agreed within 0.13 meV per atom in nine of ten, but about one magnetic run in fifty ended in another state."}}, "run_times": {"relaxation_and_ground_state": ["The learned potential PET-MAD, first guess at the structure, which DFT may not use (6 atoms): 14 s on 4 vCPUs (AMD EPYC).", "r²SCAN+rVV10 single point, 2 runs (6 atoms): 9 s (200 k-points) and 12 s (48 k-points, spin-polarised) on 4 vCPUs (AMD EPYC).", "r²SCAN+rVV10 relaxation (6 atoms, 108 k-points, 6 steps): 9 s on 16 vCPUs (AMD EPYC).", "r²SCAN+rVV10 single point with band energies (6 atoms, 120 k-points, bands at 184 k-points): 9 s on 16 vCPUs (Intel Xeon).", "r²SCAN+rVV10 single point with band energies, 3 runs (6 atoms, 120 k-points): from 8 s (bands at 11 k-points) to 12 s (bands at 63 k-points) on 4 vCPUs (AMD EPYC), summing to 30 s.", "Together these used 9.1 vCPU-minutes."]}}